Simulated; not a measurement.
{"material": "amorphous Hf₀.₇Ti₀.₃O₂ on 4H-SiC", "family": "amorphous insulators on GaN and silicon carbide", "design": {"channel": "4H-SiC", "host": "Hf", "guest": "Ti", "share": 0.3, "nitrogen": 0}, "what": "band alignment of amorphous Hf₀.₇Ti₀.₃O₂ on 4H-SiC(0001)", "method": "The line-up is the mean of 10 stacks in r²SCAN, and the insulator's edges are the median of 6 vibrating cells in dielectric-dependent PBE0. All were quenched with the learned potential PET-MAD. The channel's edges are HSE06's, with spin–orbit coupling. The code is our DFT code, but for the channel's lattice and spin–orbit shift and the permittivity, which are VASP's. The interfaces are abrupt, with no interlayer. A stack has a gap if r²SCAN gives it over 0.3 eV at its one k-point. The others are averaged in, and the barriers are unsound if they are the majority. The optical permittivity is from r²SCAN in VASP.", "check_against_measurements": {"summary": "Barriers for holes were compared with 18 photoemission values from three groups, mostly of simple oxides on GaN. A change of insulator within one group's values was 0.63 eV off, against 1.03 eV for predicting no change, but among the metal oxides alone it was hardly better than predicting no change. Barriers for electrons failed the same check (1.6 eV off, no better than no change), and oxynitrides, the interface's own dipole and the other properties are unchecked.", "properties": {"barrier for holes": {"bar": "missed, with an error in a change of 0.63 eV, where 0.5 was allowed and predicting no change gives 1.03", "least_change_taken_as_resolved": "0.65 eV"}}, "failed": {"barrier for electrons": "an error in a change of 1.63 eV, against a bar of 0.50 and 1.60 for predicting no change"}}, "caveats": ["The hybrid's gaps of these glasses can miss those of real films by about 2 eV either way. Silica's is 9.9 eV against a measured 8.9 (Afanas'ev and Stesmans, 2000), and MgO's barriers on GaN are 2.3 eV for holes and 0.1 for electrons, against a measured 1.2 and 2.8 (Supardan and colleagues, 2019)."], "caution": "Some of these results are doubtful; see the notes after them.", "against_photoemission": "This very pair wasn't compared. In the check's HfO₂ on 4H-SiC, the insulator's conduction edge over the channel's valence edge is 0.23 eV above one group's measured value, and the barrier for holes is 0.57 eV above one group's measured value. This design may miss by another amount.", "percent_of_stacks_with_a_gap": 100.0, "channel_gap_ev": 3.137, "values": {"electron_barrier_ev": 0.166, "hole_barrier_ev": 1.987, "insulator_gap_ev": 5.29, "density_g_cm3": 7.44, "optical_permittivity": 4.368}, "standard_errors_of_sampling": {"electron_barrier_ev": 0.1, "hole_barrier_ev": 0.078, "insulator_gap_ev": 0.133, "density_g_cm3": 0.106, "optical_permittivity": 0.06}, "definitions": "The barrier for holes is the channel's valence edge less the insulator's, and that for electrons is the insulator's conduction edge less the channel's. By our own rule, the glass's valence edge passes over one filled level for every 20 anions, which in oxides usually puts it 0.2 to 0.7 eV under the highest, and with nitrogen can put it further. Its conduction edge passes over up to as many empty levels that are spread over fewer than ten atoms.", "notes_on_the_results": {"known_limit": "Against 12 measured cases on GaN and SiC, ten of this method's conduction edges were within about 0.8 eV, as often high as low. MgO's was about 3 eV too low, and that of an oxide of Al and Ti 1.5 eV too high. So a change in the barrier for electrons between insulators was no better than predicting none. "}, "run_times": ["r²SCAN and HSE06 on the channel's crystal in our DFT code (8 atoms): 8 s on 16 vCPUs (Intel Xeon).", "melt, quench and vibrations of the glass with PET-MAD, 6 runs (99 atoms): 1,071 to 1,687 s each on 4 vCPUs (AMD EPYC, Intel Xeon).", "r²SCAN relaxation of the glass in our DFT code, 6 runs (99 atoms): 210 to 593 s each on 16 vCPUs (AMD EPYC).", "levels of the glass in our DFT code, once with HSE06 and twice with dielectric-dependent PBE0, 6 runs (99 atoms): 359 to 707 s each on 16 vCPUs (AMD EPYC, Intel Xeon).", "melt and quench of the insulator on the channel with PET-MAD, 10 runs (270 atoms): 765 to 1,961 s each on 16 vCPUs (AMD EPYC, Intel Xeon).", "r²SCAN relaxation of the stack in our DFT code, 10 runs (366 atoms): 201 to 482 s each on 16 vCPUs (AMD EPYC)."]}